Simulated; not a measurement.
{"material": "amorphous SiO₂/largely crystalline HfO₂ with an oxide layer of 75% Al and 25% Ge", "family": "dipole layers between amorphous silica and largely crystalline hafnia", "design": {"dopant": "Ge", "codopant": "Al", "share": 75}, "added_cations_1e14_per_cm2": {"Al": 5.44, "Ge": 1.81}, "method": "Learned potentials made this structure. NEP89 quenched the two films, and PET-MAD relaxed them, and then, with every mass set to 25 u, melted the middle of the stack at 5000 K, held it at 3200 K for 4.5 ps, cooled it to 1400 K in 9 ps and then to 100 K, and relaxed it. r²SCAN at 500 eV (PAW, Γ point, dipole correction) then relaxed it for up to 12 steps, towards 0.12 eV/Å. Atoms tagged 0 stayed where the potentials put them, and those tagged 2 moved as one body. The undoped stacks' and crystalline oxides' values were calculated beforehand in the DFT code, with the same PAW files. A threshold shift is the vacuum step of a blank, which is the same stack with a layer of HfO₂, less this stack's.", "check_against_measurements": "This method missed its check: for six elements, differences between mean shifts were 0.32 V off, where 0.25 was allowed and predicting no change gives 0.44. That supports a large change's direction, and not its size. The other quantities are unchecked. Measured with Al alone, in other stacks: +40 mV for each 10¹⁴/cm² (Suarez-Segovia et al., IEEE Electron Device Letters), and +0.12 V for 0.56 nm of its oxide (Zheng et al., IEEE Transactions on Electron Devices, 2022). No measured shift was compared for Ge.", "limits": "There is no silicon channel, gate metal or fixed charge, and the layer was put at the interface by hand. The potentials have no explicit long-range electrostatics. PET-MAD's energies favour large dipoles more than r²SCAN's do, so it probably exaggerates differences between layers. The slab's free faces can set its gap. The melt's height is fixed by an assumed volume for each oxide, which the added thickness mostly repeats.", "note": "This is one small glass. Its step scatters from glass to glass by 0.6 to 1.2 V, depending on the layer, so only the mean of many is a prediction. A state's shares are as the DFT code divides it among the atoms, and another division would give other shares.", "zero_of_the_shifts": "The blank only adds HfO₂ to HfO₂, which should shift nothing, yet its vacuum step lies 0.26 ± 0.05 V from that of the stack with no layer, for an unknown cause. So the zero of these shifts is unsure by about that much, and those from the blank were mostly more negative than the measured ones.", "threshold_shift_of_all_cells_V": {"mean": 0.224, "standard_error": 0.083, "cells": 125, "mean_from_the_stack_with_no_layer": 0.476}, "r2SCAN": {"vacuum_step_hafnia_less_silica_eV": -1.163, "slab_gap_eV": 3.866, "highest_filled_state_shares": {"Si": 0.0, "O": 0.95, "Hf": 0.03, "Ge": 0.0, "Al": 0.02}, "lowest_empty_state_shares": {"Si": 0.03, "O": 0.56, "Hf": 0.06, "Ge": 0.03, "Al": 0.32}, "threshold_shift_V": -0.754, "largest_force_left_eV_per_angstrom": 0.078, "dopants": {"Al": {"effective_coordination_number": 3.88, "oxygen_bond_angstrom": 1.771, "share_of_its_oxygens_on_Si": 0.24, "share_of_its_oxygens_on_Hf": 0.53}, "Ge": {"effective_coordination_number": 3.95, "oxygen_bond_angstrom": 1.738, "share_of_its_oxygens_on_Si": 0.5, "share_of_its_oxygens_on_Hf": 0.25}}, "Si_O_Si_bridges": 43, "oxygens_on_one_Si": 10, "O_O_bonds": 0}, "structure_from_the_learned_potentials": {"cell_angstrom": [10.5, 10.5, 29.0], "elements": "Si Si O O Si O Si O O O O O Si O O O Si O O O O Si O O Si O O O O O Si O O O O O O Si O O Si O O O Si O O O O O O Si O Si O O O Si O Si Si O Si Si Si Si Si O Si O Si O O O O Hf O Hf O O Hf O O Hf Hf Hf O Hf Hf O Hf O O O O O O O O Hf Hf O O O Hf Hf O Hf O O O O O Hf O O Hf Hf O O O Hf O O O O O Hf O O O Hf Hf O O O O Hf Hf Hf O O O O O O O Ge O O O Al O Al Al Al O O O Al O Ge Al O O", "tags": "111011001010100101001111001110011000111011100111001000000111101000000110222122221111121121111222212122212212221121122211112111211122212211212121111111111111111111111", "positions_angstrom": [[10.055, 7.573, 11.717], [10.0, 4.726, 11.448], [9.536, 7.662, 10.184], [8.092, 8.083, 7.933], [0.211, 2.836, 9.274], [8.844, 7.778, 12.747], [3.524, 4.917, 7.959], [3.116, 3.634, 7.014], [2.789, 8.832, 10.909], [4.098, 6.416, 5.467], [4.228, 3.205, 11.601], [0.769, 2.7, 6.038], [2.222, 8.756, 12.435], [2.774, 8.664, 6.437], [2.64, 6.227, 7.6], [7.69, 1.441, 9.862], [5.498, 5.743, 6.099], [0.176, 4.292, 10.028], [1.29, 6.825, 5.511], [4.812, 10.078, 6.031], [5.237, 9.092, 10.154], [4.448, 4.554, 10.722], [0.22, 6.096, 11.927], [3.672, 0.662, 10.927], [6.309, 0.128, 6.225], [5.06, 5.32, 7.606], [5.482, 8.341, 12.716], [3.993, 5.852, 11.542], [3.433, 4.493, 9.484], [6.863, 2.955, 7.668], [2.055, 2.389, 6.994], [5.21, 2.06, 9.465], [0.626, 8.685, 12.175], [10.346, 6.828, 7.852], [1.585, 2.335, 8.552], [8.13, 5.674, 8.946], [0.715, 1.284, 13.136], [7.496, 0.772, 11.347], [6.067, 1.343, 11.9], [6.619, 6.899, 6.043], [10.164, 1.918, 12.114], [10.493, 1.784, 10.505], [6.818, 7.102, 10.787], [3.594, 10.123, 8.466], [2.75, 7.057, 6.206], [8.392, 5.026, 11.399], [6.009, 4.663, 10.309], [7.413, 9.658, 11.354], [6.418, 1.572, 5.466], [9.166, 7.465, 5.611], [8.708, 1.235, 12.293], [3.431, 10.082, 6.86], [10.021, 4.987, 6.101], [7.791, 7.989, 6.326], [2.642, 0.963, 6.496], [6.151, 4.342, 5.492], [6.517, 0.387, 7.81], [8.4, 5.418, 16.438], [2.595, 9.934, 13.492], [3.787, 9.787, 10.05], [4.788, 1.806, 11.018], [9.66, 3.036, 8.021], [7.299, 5.62, 10.36], [9.029, 7.041, 8.772], [10.364, 6.546, 6.241], [6.956, 3.012, 6.035], [6.589, 1.735, 8.696], [8.534, 3.008, 5.639], [9.867, 3.431, 6.446], [10.156, 3.504, 12.48], [6.235, 8.525, 11.3], [7.341, 9.453, 5.773], [6.003, 7.388, 23.528], [8.395, 9.137, 21.521], [3.195, 0.387, 23.475], [5.588, 0.462, 18.234], [5.674, 2.138, 21.717], [9.812, 0.384, 22.006], [6.002, 0.388, 23.528], [3.146, 9.138, 21.518], [5.122, 5.179, 16.056], [0.879, 3.551, 16.035], [1.443, 5.771, 17.87], [0.309, 0.19, 17.806], [0.256, 3.955, 17.806], [7.147, 9.137, 23.105], [1.556, 8.946, 17.868], [8.286, 2.135, 19.376], [4.561, 7.388, 22.001], [6.913, 5.745, 16.998], [2.888, 9.187, 19.414], [5.982, 3.241, 15.645], [4.183, 1.928, 17.727], [5.674, 5.637, 21.716], [3.145, 2.138, 21.519], [0.753, 0.384, 23.531], [3.145, 5.641, 21.519], [9.584, 0.262, 19.791], [8.443, 3.888, 23.48], [8.067, 5.495, 19.519], [1.898, 5.634, 23.106], [6.002, 3.888, 23.53], [0.423, 9.136, 21.718], [3.648, 3.902, 16.022], [7.148, 5.637, 23.106], [1.898, 2.135, 23.106], [6.854, 9.37, 17.518], [7.147, 2.136, 23.106], [0.753, 3.885, 23.534], [3.194, 3.887, 23.474], [7.058, 7.348, 19.281], [4.304, 7.402, 19.805], [8.395, 2.138, 21.522], [5.46, 7.593, 18.042], [9.604, 3.993, 19.803], [3.195, 7.388, 23.477], [9.811, 7.385, 22.006], [4.562, 3.888, 22.002], [4.297, 0.438, 19.911], [7.106, 3.858, 19.483], [9.894, 2.064, 17.996], [2.99, 5.589, 19.338], [0.423, 5.635, 21.719], [9.362, 5.727, 17.762], [2.338, 4.65, 13.667], [9.542, 7.4, 19.897], [0.422, 2.136, 21.721], [3.137, 2.22, 19.423], [4.164, 3.939, 19.935], [5.05, 7.415, 16.012], [0.755, 7.385, 23.531], [1.9, 9.134, 23.105], [9.811, 3.885, 22.007], [1.805, 3.644, 19.038], [8.444, 7.388, 23.481], [8.444, 0.386, 23.479], [7.034, 0.345, 19.7], [8.207, 9.181, 19.351], [4.562, 0.389, 22.003], [0.396, 7.4, 18.39], [5.673, 9.138, 21.715], [1.836, 0.593, 19.109], [8.395, 5.639, 21.521], [7.098, 1.861, 17.744], [9.545, 9.035, 17.797], [2.732, 7.477, 13.313], [2.962, 1.906, 14.795], [1.738, 0.656, 14.403], [8.608, 3.85, 16.207], [1.814, 7.373, 19.805], [5.386, 0.531, 16.006], [5.424, 7.777, 14.349], [4.384, 5.797, 17.853], [8.402, 7.736, 14.338], [4.502, 2.152, 15.955], [2.25, 3.593, 15.036], [0.92, 0.307, 15.88], [4.339, 9.259, 18.035], [8.052, 0.901, 15.434], [7.535, 2.426, 16.108], [4.932, 5.958, 14.094], [3.384, 5.88, 13.151], [6.933, 10.162, 15.83], [8.858, 6.41, 15.267], [7.037, 8.656, 14.817]]}, "structure_after_r2SCAN": {"cell_angstrom": [10.5, 10.5, 29.0], "elements": "Si Si O O Si O Si O O O O O Si O O O Si O O O O Si O O Si O O O O O Si O O O O O O Si O O Si O O O Si O O O O O O Si O Si O O O Si O Si Si O Si Si Si Si Si O Si O Si O O O O Hf O Hf O O Hf O O Hf Hf Hf O Hf Hf O Hf O O O O O O O O Hf Hf O O O Hf Hf O Hf O O O O O Hf O O Hf Hf O O O Hf O O O O O Hf O O O Hf Hf O O O O Hf Hf Hf O O O O O O O Ge O O O Al O Al Al Al O O O Al O Ge Al O O", "tags": "111011001010100101001111001110011000111011100111001000000111101000000110222122221111121121111222212122212212221121122211112111211122212211212121111111111111111111111", "positions_angstrom": [[10.024, 7.553, 11.717], [9.962, 4.69, 11.456], [9.545, 7.659, 10.174], [8.092, 8.083, 7.933], [0.209, 2.833, 9.268], [8.778, 7.793, 12.69], [3.524, 4.917, 7.959], [3.116, 3.634, 7.014], [2.743, 8.82, 10.883], [4.098, 6.416, 5.467], [4.235, 3.181, 11.593], [0.769, 2.7, 6.038], [2.201, 8.734, 12.418], [2.774, 8.664, 6.437], [2.64, 6.227, 7.6], [7.69, 1.445, 9.856], [5.498, 5.743, 6.099], [0.166, 4.277, 10.042], [1.29, 6.825, 5.511], [4.812, 10.078, 6.031], [5.199, 9.026, 10.091], [4.448, 4.516, 10.691], [0.158, 6.067, 11.947], [3.687, 0.62, 10.938], [6.309, 0.128, 6.225], [5.06, 5.32, 7.606], [5.421, 8.333, 12.639], [4.006, 5.835, 11.48], [3.416, 4.451, 9.468], [6.863, 2.955, 7.668], [2.055, 2.389, 6.994], [5.203, 2.033, 9.462], [0.602, 8.648, 12.195], [10.346, 6.828, 7.852], [1.585, 2.335, 8.552], [8.13, 5.674, 8.946], [0.74, 1.239, 13.041], [7.488, 0.74, 11.322], [6.072, 1.32, 11.894], [6.619, 6.899, 6.043], [10.146, 1.879, 12.076], [10.471, 1.762, 10.472], [6.798, 7.064, 10.768], [3.594, 10.123, 8.466], [2.75, 7.057, 6.206], [8.354, 4.97, 11.384], [6.002, 4.619, 10.262], [7.375, 9.631, 11.276], [6.418, 1.572, 5.466], [9.166, 7.465, 5.611], [8.713, 1.159, 12.27], [3.431, 10.082, 6.86], [10.021, 4.987, 6.101], [7.791, 7.989, 6.326], [2.642, 0.963, 6.496], [6.151, 4.342, 5.492], [6.517, 0.387, 7.81], [8.326, 5.458, 16.342], [2.59, 9.895, 13.486], [3.768, 9.759, 10.04], [4.79, 1.777, 11.017], [9.66, 3.036, 8.021], [7.281, 5.587, 10.34], [9.029, 7.041, 8.772], [10.364, 6.546, 6.241], [6.956, 3.012, 6.035], [6.589, 1.735, 8.696], [8.534, 3.008, 5.639], [9.867, 3.431, 6.446], [10.108, 3.456, 12.476], [6.205, 8.493, 11.242], [7.341, 9.453, 5.773], [5.938, 7.449, 23.414], [8.33, 9.198, 21.407], [3.13, 0.448, 23.362], [5.526, 0.515, 18.13], [5.609, 2.199, 21.603], [9.747, 0.445, 21.892], [5.937, 0.449, 23.414], [3.08, 9.2, 21.405], [5.056, 5.202, 15.986], [0.811, 3.582, 15.922], [1.378, 5.818, 17.766], [0.236, 0.237, 17.736], [0.193, 4.005, 17.692], [7.081, 9.198, 22.992], [1.49, 9.005, 17.776], [8.222, 2.197, 19.26], [4.496, 7.449, 21.888], [6.845, 5.777, 16.912], [2.828, 9.247, 19.304], [5.918, 3.279, 15.553], [4.132, 1.987, 17.628], [5.609, 5.698, 21.602], [3.08, 2.2, 21.405], [0.688, 0.445, 23.418], [3.08, 5.702, 21.405], [9.529, 0.309, 19.671], [8.378, 3.95, 23.366], [8.006, 5.552, 19.408], [1.833, 5.696, 22.992], [5.937, 3.95, 23.416], [0.358, 9.197, 21.604], [3.575, 3.939, 15.923], [7.083, 5.698, 22.993], [1.833, 2.196, 22.992], [6.788, 9.42, 17.408], [7.082, 2.198, 22.993], [0.688, 3.947, 23.42], [3.128, 3.948, 23.36], [6.995, 7.402, 19.169], [4.24, 7.463, 19.696], [8.33, 2.2, 21.408], [5.388, 7.644, 17.944], [9.545, 4.054, 19.683], [3.13, 7.449, 23.364], [9.745, 7.446, 21.893], [4.497, 3.95, 21.888], [4.239, 0.496, 19.798], [7.048, 3.914, 19.37], [9.831, 2.117, 17.884], [2.921, 5.631, 19.231], [0.358, 5.697, 21.606], [9.3, 5.772, 17.649], [2.308, 4.618, 13.54], [9.478, 7.45, 19.784], [0.357, 2.197, 21.607], [3.075, 2.273, 19.319], [4.094, 3.995, 19.823], [4.965, 7.446, 15.923], [0.689, 7.446, 23.417], [1.834, 9.195, 22.991], [9.746, 3.946, 21.893], [1.743, 3.684, 18.911], [8.379, 7.449, 23.367], [8.379, 0.447, 23.365], [6.975, 0.396, 19.592], [8.14, 9.227, 19.238], [4.497, 0.45, 21.889], [0.346, 7.451, 18.29], [5.608, 9.199, 21.602], [1.774, 0.651, 19.009], [8.33, 5.701, 21.407], [7.044, 1.914, 17.631], [9.477, 9.084, 17.685], [2.726, 7.448, 13.272], [2.917, 1.915, 14.729], [1.722, 0.644, 14.348], [8.542, 3.896, 16.093], [1.751, 7.427, 19.701], [5.311, 0.576, 15.906], [5.351, 7.788, 14.269], [4.311, 5.848, 17.761], [8.332, 7.805, 14.277], [4.446, 2.197, 15.859], [2.187, 3.6, 14.937], [0.858, 0.332, 15.797], [4.274, 9.313, 17.924], [7.976, 0.94, 15.32], [7.476, 2.467, 15.992], [4.907, 5.957, 14.022], [3.371, 5.854, 13.076], [6.851, 10.211, 15.722], [8.769, 6.462, 15.178], [6.946, 8.7, 14.723]]}, "run_times": ["melt and quench of 2 cells with the learned potential PET-MAD, 64 runs (165 atoms): 2,256 to 6,742 s each on 4 vCPUs (AMD EPYC, Intel Xeon).", "r²SCAN relaxation, 128 runs (165 atoms): 96 to 715 s each on 16 vCPUs (AMD EPYC, Intel Xeon).", "HSE06 single point, 4 runs (165 atoms): 383 to 537 s each on 16 vCPUs (AMD EPYC)."]}